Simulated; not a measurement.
{"formula": "BaAu2In2", "space_group": "Pnma", "property": "optical response and colour of a metal", "method": {"name": "r²SCAN", "program": "dft", "known_error": "In our tests on 21 metals, its reflectance near 633 nm missed the measured one by 4 percentage points in the median, but by 19 to 28 in copper, TiN and AuAl₂, and in an earlier test by 38 in VN."}, "notes": ["The spectrum is that of independent particles, without local fields or spin–orbit coupling. The free electrons' damping isn't calculated, but taken as 0.1 eV. The transitions between bands are smeared by 0.1 eV, and their lifetimes, which would smooth peaks and dips, are left out.", "A reflectance is a flat surface's at normal incidence, and the colour is that of its mirror reflection in daylight. They and ε are means over polarisations. The film is free-standing and has that mean ε, and the sunlight is AM1.5G. The sphere is far smaller than the wavelength, and a value for a range is a mean over photon energy.", "r²SCAN puts the filled d bands of Au too high, so any transitions from them begin too low, in a true metal by some tenths of an eV.", "The lowest plasmon is taken as the first energy at which ε₁ rises through zero with an ε₂ under 2, or under 5 if that zero is sharp. The strongest peak of energy loss can lie far higher. Over 8 eV ε₁ often grazes zero, so the plasmon can be many eV wide, and another zero could have counted. Its energy hasn't been tested against measurement."], "structure": {"cell": {"a": 8.861, "b": 4.775, "c": 12.409}, "sites": [["Ba", "4c", 0.2209, 0.25, 0.1654], ["Au", "4c", 0.4099, 0.25, 0.478], ["Au", "4c", 0.4693, 0.25, 0.8384], ["In", "4c", 0.1032, 0.25, 0.4506], ["In", "4c", 0.1373, 0.25, 0.8572]], "relaxed_in": "r²SCAN", "starting_structure": "a measured one from the Crystallography Open Database"}, "values": {"unscreened_plasma_energy_of_free_electrons_eV": 3.56, "least_unscreened_plasma_energy_over_polarisations_eV": 2.97, "polarisation_of_plasmon_and_onset": "along b", "lowest_plasmon_eV": 10.27, "interband_onset_eV": null, "reflectance_percent": {"450 nm": 48, "550 nm": 54, "633 nm": 66, "650 nm": 67}, "permittivity_at_633_nm": {"ε1": -10, "ε2": 12}, "interband_ε2": {"0.5 eV": 89, "0.75 eV": 54, "1 eV": 41, "1.25 eV": 31, "1.5 eV": 21, "2 eV": 11, "3 eV": 8.8, "5 eV": 5.1}, "plasmonic_quality_−ε1/ε2_at_633_nm": 0.85, "colour_CIELAB": {"L*": 80, "a*": 6, "b*": 8, "C*": 10}, "sunlight_absorbed_by_an_opaque_piece_percent": 35, "daylight_through_a_10_nm_film_percent": 39, "width_of_hyperbolic_range_eV": 0.0, "absorption_of_a_small_sphere_in_water_um2_per_um3": {"400 to 700 nm": 25, "700 to 1350 nm": 4.7}, "mean_interband_ε2_from_800_to_2500_nm": 43}, "ground_state": {"method": "r²SCAN", "program": "dft", "energy_above_hull_meV_per_atom": 0, "magnetic_order": "none"}, "notes_on_the_results": {"notes": ["The free electrons' plasma energy is 3.56 eV (3.2 along a, 4.4 along b and 3.0 along c). The plasmon is given for light polarised along b, where the crystal conducts best. With the transitions between bands, the lowest plasmon lies at 10.27 eV, where that polarisation's ε₁ rises through zero and ε₂, with the free electrons' part, is 1.2.", "For light polarised along b, the ε₂ of the transitions between bands is already over 1 at 0.3 eV, the lowest energy that is looked at, so no onset is given. A clear window, in which it stays under 1 just above the plasmon, is looked for only where the plasmon lies under 5 eV.", "At 633 nm, depending on the polarisation, it reflects 68% along a, 69% along b and 62% along c, a contrast of 7 points.", "The absorption of a small sphere of it in water has no strong, clear peak between 0.5 and 5 eV, but rises to 91 μm² per μm³ by 5 eV. The sphere's plasmon needs ε₁ near −3.5 and a small ε₂."]}, "run_times": {"this_property": ["r²SCAN single point with independent-particle optics (20 atoms, 120 k-points, 164 empty bands): 74 min on 16 vCPUs (AMD EPYC)."]}}